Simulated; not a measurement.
{"formula": "VWO4", "space_group": "I4_1md", "property": "surface energy and band edges", "of": {"face": "(1 0 1)", "terminations": ["half a plane of V, with O at 0.91 Å and VO2 at 1.12 Å beneath it as cut", "half a plane of V, with O at 0.92 Å and WO2 at 1.15 Å beneath it as cut"]}, "method": {"name": "r²SCAN+U (U = 1 eV on V and 3 eV on W) on a slab", "program": "dft"}, "notes": ["Those differ slightly, which adds to the error of any difference between the runs, and can by itself fail a check.", "The cut leaves half of one plane on each side, and a face that ends in a whole plane can have very different values.", "The cut breaks 13.7 V–O (1.98 to 2.06 Å) and 3.4 W–O (2.11 Å) bonds per nm², for the two new faces together.", "The slab's two sides differ, so its energy and stress are their means, and any pair of numbers is in the order of the terminations.", "The slab is bare and stoichiometric. A learned potential (PET-OMat) chose its cut and starting positions, from which r²SCAN+U relaxed it, with its middle held.", "The values leave out spin–orbit coupling.", "The remaining notes are on the crystal's structure and ground state.", "The gap in r²SCAN+U may be too narrow, but a U on Mo or W can also open a gap in a crystal that is really a metal.", "The magnetic orders were compared without spin–orbit coupling, which is strong on W, and can change which is lowest.", "r²SCAN+U can choose the wrong magnetic order, or give one to a crystal that really has none."], "caution": "Some of these results are doubtful; see the notes after them.", "structure": {"cell": {"a": 6.457, "c": 6.288}, "sites": [["V", "4a", 0, 0, 0], ["W", "4a", 0, 0, 0.4857], ["O", "8b", 0, 0.2037, 0.7487], ["O", "8b", 0, 0.194, 0.2487]], "relaxed_in": "r²SCAN+U (U = 1 eV on V and 3 eV on W)", "starting_structure": "a calculated one from the Alexandria database", "slab": {"atoms": 120, "thickness_A": 22.5, "surface_cell": {"a": 6.46, "b": 9.01, "gamma": 90.0}}}, "values": {"mean_surface_energy_J_per_m2": null, "ionisation_energy_eV": null, "electron_affinity_eV": null}, "ground_state": {"method": "r²SCAN+U", "program": "dft", "energy_above_hull_meV_per_atom": 22, "magnetic_order": "ferromagnetic"}, "notes_on_the_results": {"notes": ["The slab, or the cell that it's set against, may not have kept the crystal's state of spins and orbitals, since the slab has under a quarter of that cell's gap. So its figures are unreliable, and none is given as a value.", "In the slab's middle, the orbitals that have a U started from the crystal's own filling. Near its faces they went on from a thinner slab's, which had started from that too. The free atoms were slightly shaken. Some or all of the outer V and W ions ended in another filling than the crystal's. The outer ions' other fillings weren't searched, and one may lie lower.", "The remaining notes are on the crystal's structure and ground state.", "The crystal lies 22 meV per atom above another structure of this formula, one built by analogy with a form of CrWO₄, in space group Cmmm.", "The gap depends on the magnetic order: on the k-points of the final runs in r²SCAN+U, an order with opposed spins at +3.9 meV per V or W atom has a gap about 0.5 eV wider than the given order's."], "on_the_method": {"known_error": "None applies, since it gives no value."}}, "run_times": {"this_property": ["The learned potential PET-OMat, first guess at the structure, which DFT may not use (12 atoms): 9 s on 4 vCPUs (Intel Xeon).", "The learned potential PET-OMat, screening and relaxations of candidate slabs, 3 runs (at most 96 atoms): from 63 s (1 face) to 6.6 min (13 faces) on 16 vCPUs, summing to 10 min.", "r²SCAN+U relaxation in a fixed cell, 15 runs (spin-polarised): from 28 s (12 atoms, 275 k-points, 5 steps) to 22 min (24 atoms, 810 k-points, 17 steps) on 16 vCPUs (AMD EPYC), summing to 83 min.", "r²SCAN+U relaxation in a fixed cell (120 atoms, 24 k-points, spin-polarised, cell with vacuum, 8 steps): 15 min on 32 vCPUs (Intel Xeon).", "r²SCAN+U single point, 3 runs (12 atoms, spin-polarised): from 36 s (288 k-points) to 64 s (275 k-points) on 4 vCPUs (AMD EPYC), summing to 2.4 min.", "r²SCAN+U single point, 15 runs (spin-polarised): from 19 s (24 atoms, 160 k-points) to 22 min (120 atoms, 20 k-points, cell with vacuum) on 16 vCPUs, summing to 53 min.", "r²SCAN+U single point (120 atoms, 54 k-points, spin-polarised, cell with vacuum): 8.8 min on 32 vCPUs (AMD EPYC).", "r²SCAN+U single point with band energies, 2 runs (spin-polarised, cell with vacuum): 3.3 min (72 atoms, 25 k-points, bands at 20 k-points) and 3.5 min (60 atoms, 36 k-points, bands at 38 k-points) on 16 vCPUs (AMD EPYC).", "r²SCAN+U single point with band energies, 2 runs (12 atoms, bands at 1 k-point, spin-polarised): 10 s (4×4×4 k-mesh) and 18 s (192 k-points) on 4 vCPUs (AMD EPYC).", "HSE06 single point with band energies (12 atoms, 4×4×4 k-mesh, bands at 1 k-point, spin-polarised): 33 s on 16 vCPUs (AMD EPYC).", "PBEsol+U single point, 2 runs (12 atoms, 3×3×3 k-mesh, spin-polarised): 6 s each on 4 vCPUs (AMD EPYC).", "PBEsol+U search for the lowest filling of the orbitals (12 atoms, 3×3×3 k-mesh, spin-polarised, light settings): 42 s on 4 vCPUs (AMD EPYC).", "HSE06 single point with band energies (12 atoms, 4×4×4 k-mesh, bands at 1 k-point, spin-polarised): 59 s on 16 vCPUs (AMD EPYC).", "HSE06 single point, 3 runs (spin-polarised, cell with vacuum): from 45 min (36 atoms, 9 k-points) to 1.9 h (36 atoms, 16 k-points) on 16 vCPUs (AMD EPYC), summing to 4.1 h.", "r²SCAN+U single point (60 atoms, 36 k-points, spin-polarised, cell with vacuum): 37 min on 16 vCPUs (AMD EPYC).", "r²SCAN+U single point, 2 runs (spin-polarised, cell with vacuum): 72 min (60 atoms, 100 k-points) and 2.9 h (120 atoms, 54 k-points) on 32 vCPUs.", "HSE06 single point, with its SCF unconverged (36 atoms, 16 k-points, spin-polarised, cell with vacuum): 4.8 min on 16 vCPUs (AMD EPYC).", "HSE06 single point, unfinished (72 atoms, 12 k-points, spin-polarised, cell with vacuum): 6.3 h on 32 vCPUs (AMD EPYC).", "Together these used 464 vCPU-hours.", "These runs were for 4 cuts of its faces together."]}}